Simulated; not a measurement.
{"formula": "Cr2(NH3)6(NH2)3I3", "space_group": "P6_3/mmc", "property": "Bader charges", "method": {"name": "r²SCAN+rVV10, with Bader's analysis of the density", "program": "our DFT code", "known_error": "In our tests on over 100 crystals, our DFT code's and VASP's mean charges of an element differed by 0.01 e in the median, and by about 0.3 e at most, in perchlorates, where our DFT code's match a calculation with all the electrons."}, "notes": ["Sites are numbered by element in the order of the structure's list, and are given only where an element's atoms differ by 0.05 e or more.", "A Bader charge is not an oxidation state: in a salt it's usually smaller, and in an alloy it also counts how the atoms share the space.", "Our own script averages the atoms' charges, and gives any maximum of the density on a bond between two like atoms of a non-metal or metalloid to those atoms.", "The values leave out spin–orbit coupling.", "The remaining notes are on the crystal's structure and ground state.", "Without a U, the gap in r²SCAN+rVV10 of a compound with moments on an open d shell can be several times too narrow.", "r²SCAN+rVV10 can choose the wrong magnetic order, or give one to a crystal that really has none."], "structure": {"cell": {"a": 7.588, "c": 17.328}, "sites": [["Cr", "4f", "1/3", "2/3", 0.1743], ["N", "6h", 0.4501, 0.9002, 0.25], ["N", "12k", 0.2042, 0.4084, 0.1015], ["H", "12j", 0.0083, 0.3959, 0.25], ["H", "12k", 0.2227, 0.4454, 0.0442], ["H", "24l", 0.0521, 0.3214, 0.1119], ["I", "2b", 0, 0, 0.25], ["I", "4f", "1/3", "2/3", 0.5932]], "relaxed_in": "r²SCAN+rVV10", "starting_structure": "a calculated one from the Materials Project"}, "values": {"mean_charges_e": {"Cr": 1.73, "N": -1.22, "H": 0.41, "I": -0.72}, "charges_of_unlike_sites_e": {"N1": -1.29, "N2": -1.19}, "mean_basin_volumes_Å3": {"Cr": 8.4, "N": 14.9, "H": 4.2, "I": 54.1}}, "ground_state": {"method": "r²SCAN+rVV10", "program": "our DFT code", "energy_above_hull_meV_per_atom": 0, "magnetic_order": "antiferromagnetic"}, "notes_on_the_results": {"notes": ["The basins leave out 4% of the cell, where the density is under 0.001 electrons per bohr³."]}, "run_times": {"this_property": ["Our DFT code, r²SCAN+rVV10 single point with Bader charges (76 atoms, 75 k-points, spin-polarised): 1.8 min on 16 vCPUs (Intel Xeon)."]}}